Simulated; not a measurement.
{"property": "hyperfine couplings of a paramagnetic defect, as ESR and ENDOR would see them", "host": "4H-SiC", "formula": "SiC", "defect": "Au on a site of Si", "symbol": "Au_Si", "charge": 0, "spin_S": "3/2", "lies_on": "the hexagonal site of Si", "method": "Every coupling is calculated by DFT, and not measured, in the plane-wave PAW program VASP 6.6.1 (a patched build), with the tensors as in Szász, Hornos, Marsman and Gali (Phys. Rev. B 88, 075202). Each is under its method's name: the screened hybrid HSE06; DD-PBE0, an unscreened hybrid with a share of 1/ε∞ = 0.151 of exact exchange (with ε∞ from r²SCAN in our DFT code); the meta-GGA r²SCAN; or the GGA PBEsol. With less exact exchange a trapped carrier tends to spread further. The cell has 160 sites, on r²SCAN's lattice from our DFT code, with the Γ point alone, a cutoff of 400 eV and the PAW files Au, C and Si_GW. The starting structure and the spin came from an earlier search over sites, shapes and spins, in r²SCAN and HSE06 in our DFT code. HSE06 relaxed it at that spin, aiming at forces under 0.05 eV/Å. Each method was then made self-consistent at that one structure and spin, from HSE06's orbitals. To show the one k-point's error, which is probably smaller in the hybrids, PBEsol was also run on a 2×2×2 Monkhorst–Pack mesh. The contact term includes VASP's perturbative term for the core's polarisation at Au and C, which VASP finds with a GGA's potential in every method. It leaves out the frozen core's polarisation at Si. No quadrupole coupling is given for Au, as the field gradient there depends too much on the PAW file or on spin–orbit coupling. No zero-field splitting is given, since this method can't give one for spins on heavier atoms or on separate anions. The calculation is scalar-relativistic, with no spin–orbit coupling, and so has no g shift and no orbital term. It has no vibrations either. Nuclear spins, moments and abundances are from EasySpin's table, after Stone (IAEA INDC(NDS)-0658 and 0650).", "lab_check": "For transition-metal guests' own nuclei, the method missed its check against 28 measured couplings: HSE06's median error in a coupling's size was 39%, with 8 within 30%. DD-PBE0's was 39%, r²SCAN's 51% and PBEsol's 48%. Even the 16 d³ and d⁵ ions of V to Fe, which have little orbital moment, were all too small in size in HSE06, by 30 to 57%. The 5 d⁷ and d⁸ ions of Co, Ni and Cu, whose orbital term is left out, were all too large, by 15 to 216%. For nuclei other than transition-metal guests' own, the method passed its check against 73 measured couplings of 45 centres: HSE06's median error in a coupling's size was 7%, with 65 within 30%. DD-PBE0's was 7%, r²SCAN's 10% and PBEsol's 19%. HSE06's median error in 16 measured quadrupole couplings' sizes was 8%, and 58 of 71 centres had the point group of their source's model. Signs weren't checked, and many of the measured values were read from abstracts or from others' tables. Another 8 measured centres have no finished calculation.", "known_error": "In tests in HSE06 on a few centres, the largest coupling of the atom with the most spin changed by up to 7% in a cell twice as large (5 centres, in SiC, AlN, Si₃N₄ and HfO₂), by up to 3% with a higher cutoff and finer grids (9 centres), and by under 1% when relaxed further (10). In the first two of those tests, weaker couplings changed by up to 11% and 6%. All of those were at the Γ point. For five more centres in smaller cells of InGaZnO₄, In₂O₃ and ZnO, three of them at a mean-value point, the higher cutoff and finer grids changed none by over 4%. In narrower gaps the spin reaches further, and the errors are larger: for Se⁺ in Si, in PBEsol, 512 sites on a mesh changed the nearest Si's coupling by about 20%, and a weaker one by over a factor of two. Each PAW file was tested on a few small radicals or free ions, against all-electron X2C in PySCF in the same functional, with the coupling's operator by our own code. Each isotope below has VASP's error in a for the worst test with s-like spin, and for the worst with pure p or d spin, whose a comes from polarisation alone, where there was such a test. Those errors are percentages of the all-electron HSE06 value, and a positive one lies on the side away from zero. With p or d spin, much of r²SCAN's and PBEsol's difference from HSE06 in a is this error in the core's treatment, so b and the atoms' spins compare the functionals more fairly. The field gradients weren't tested in that way. Quadrupole couplings of B, Zn, Ga, Ge and In may be somewhat off. Searching 47 defects again, with three times the random moves, found a state that was over 0.1 eV lower at 5 of their 154 stable charges (3%), all in oxides.", "definitions": "Couplings are for H = S·A·I, with the state's whole spin S, and include the sign of the isotope's magnetic moment. The isotropic part a is the contact term. The axial part b is half of the dipolar principal value of largest size, so an axial tensor has a + 2b along its axis and a − b across it. At g = 2, 28.0 MHz splits a line by 1 mT. Vzz is the electric field gradient's principal value of largest size, and η is |Vxx − Vyy|/|Vzz|. In the methods other than HSE06, b and Vzz are from the principal values whose axes lie nearest to HSE06's. An atom's spin is the net spin, in electrons, of all the space that is nearer to it than to any other atom, so a vacancy's is shared among its neighbours. The parts by angular momentum are those within its PAW sphere, which misses much of a diffuse orbital and can take in some of a neighbour's. Places are in Å from the defect's middle. They and the axes are in the Cartesian frame of the primitive cell below. A small v is a vacancy.", "notes": ["Another state, with Sz = 1/2, was relaxed too, and in HSE06 lies 0.16 eV above this one. That one has opposed spins, and so is a mixture of spin states, whose own energies usually lie further apart.", "Spin lies in the d shell of Au. Except in high-spin d⁵ and octahedral d³, the missing orbital term can change its couplings by up to a factor of three, or even their sign."], "structure_in_HSE06": {"in_words": "One Au lies on a 4-fold site of Si, with 4 C at 2.12 to 2.13 Å.", "atoms_as_element_x_y_z_spin": ["Au 0.00 0.00 0.00 0.61", "C 0.00 2.00 -0.70 0.40", "C 1.73 -1.00 -0.70 0.40", "C -1.74 -1.00 -0.70 0.40", "C 0.00 0.00 2.13 0.39"]}, "spin_on_all_atoms_by_element": {"HSE06": {"Au": 0.61, "C": 2.13, "Si": 0.25}, "DD-PBE0": {"Au": 0.61, "C": 2.1, "Si": 0.28}, "r²SCAN": {"Au": 0.61, "C": 2.15, "Si": 0.24}, "PBEsol": {"Au": 0.59, "C": 2.06, "Si": 0.35}, "PBEsol on the mesh": {"Au": 0.6, "C": 2.04, "Si": 0.36}}, "isotopes": {"¹⁹⁷Au": {"I": "3/2", "γ/2π_MHz/T": 0.741, "Q_barn": 0.547, "natural_abundance_percent": 100.0, "tests_on_radicals": {"with pure d spin": {"all_electron_a_in_HSE06_MHz": -179, "VASP's_error_percent": {"HSE06": -9, "PBEsol": 14}}, "with s-like spin": {"all_electron_a_in_HSE06_MHz": 2786, "VASP's_error_percent": {"HSE06": 5, "r²SCAN": 8, "PBEsol": 12}}, "VASP's_error_in_b_in_HSE06_percent": 25}}, "¹³C": {"I": "1/2", "γ/2π_MHz/T": 10.708, "natural_abundance_percent": 1.07, "tests_on_radicals": {"with s-like spin": {"all_electron_a_in_HSE06_MHz": 288, "VASP's_error_percent": {"HSE06": 1, "r²SCAN": 9, "PBEsol": 5}}, "with pure p spin": {"all_electron_a_in_HSE06_MHz": 83.2, "VASP's_error_percent": {"HSE06": 5, "r²SCAN": 40, "PBEsol": 19}}, "VASP's_error_in_b_in_HSE06_percent": 3}}, "²⁹Si": {"I": "1/2", "γ/2π_MHz/T": -8.465, "natural_abundance_percent": 4.6832, "tests_on_radicals": {"with s-like spin": {"all_electron_a_in_HSE06_MHz": -416, "VASP's_error_percent": {"HSE06": 1, "r²SCAN": -5, "PBEsol": 2}}, "with pure p spin": {"all_electron_a_in_HSE06_MHz": -145, "VASP's_error_percent": {"HSE06": 3, "r²SCAN": -15, "PBEsol": 8}}, "VASP's_error_in_b_in_HSE06_percent": -1}}}, "about_the_shells": "No symmetry was imposed on the runs. The approximate point group has those of the crystal's operations that keep the nearby atoms within 0.07 Å (0.2 Å in a flexible network, if its bonds match), and the main spins and their couplings within 15%, in HSE06 or on a mesh if one was run. Spins and tensors are averaged over it, since the supercell and its k-point often have less symmetry than the defect. Where they split like nuclei by more than that, the group found is too low. A shell is the nuclei of one element that lie about as far from the defect's middle and whose principal values match within about 5% of the largest, by symmetry or by chance. Its values are their mean, and its place, neighbours and axis are those of one of them. Only the defect's own atoms, those with the most spin and the most strongly coupled are given, and none that lies nearly as close to the defect's image in the next cell. The values are for one frozen structure, whose spin can be gathered on fewer atoms than ESR finds. A real centre that hops or tunnels between like distortions shows their average, and one on another of the host's sites may differ.", "approximate_point_group": "C3v", "shells": [{"nucleus": "¹⁹⁷Au", "count": 1, "role": "the defect's own and the one with the most spin in HSE06", "place_Å": "0.00 0.00 0.00", "neighbours": "4 C at 2.12 to 2.13 Å", "spin_on_each_atom": {"HSE06": 0.614, "DD-PBE0": 0.614, "r²SCAN": 0.606, "PBEsol": 0.592, "PBEsol on the mesh": 0.604}, "spin_in_its_sphere_in_HSE06": {"s": -0.021, "p": 0.25, "d": 0.338}, "isotropic_a_MHz": {"HSE06": -76.0, "DD-PBE0": -63.1, "r²SCAN": -70.5, "PBEsol": -33.1, "PBEsol on the mesh": -33.8}, "core's_part_of_a_in_HSE06_MHz": -18.0, "axial_b_MHz": {"HSE06": -0.13, "DD-PBE0": -0.13, "r²SCAN": -0.13, "PBEsol": -0.15, "PBEsol on the mesh": -0.17}, "principal_values_in_HSE06_MHz": [-76.3, -75.9, -75.9]}, {"nucleus": "¹³C", "count": 1, "place_Å": "0.00 0.00 2.13", "from_the_nearest_atom_with_the_most_spin_Å": 2.13, "neighbours": "3 Si at 1.85 Å and 1 Au at 2.13 Å", "spin_on_each_atom": {"HSE06": 0.385, "DD-PBE0": 0.369, "r²SCAN": 0.374, "PBEsol": 0.33, "PBEsol on the mesh": 0.343}, "spin_in_its_sphere_in_HSE06": {"s": 0.013, "p": 0.199}, "isotropic_a_MHz": {"HSE06": 14.5, "DD-PBE0": 12.7, "r²SCAN": 22.0, "PBEsol": 10.3, "PBEsol on the mesh": 10.7}, "core's_part_of_a_in_HSE06_MHz": -13.8, "axial_b_MHz": {"HSE06": 10.6, "DD-PBE0": 10.1, "r²SCAN": 10.6, "PBEsol": 8.51, "PBEsol on the mesh": 8.86}, "principal_values_in_HSE06_MHz": [35.8, 3.88, 3.88], "axis_of_b_in_HSE06": "0.00 0.00 1.00"}, {"nucleus": "¹³C", "count": 3, "place_Å": "-1.74 -1.00 -0.70", "from_the_nearest_atom_with_the_most_spin_Å": 2.12, "neighbours": "3 Si at 1.85 to 1.86 Å and 1 Au at 2.12 Å", "spin_on_each_atom": {"HSE06": 0.401, "DD-PBE0": 0.386, "r²SCAN": 0.391, "PBEsol": 0.352, "PBEsol on the mesh": 0.35}, "spin_in_its_sphere_in_HSE06": {"s": 0.012, "p": 0.213}, "isotropic_a_MHz": {"HSE06": 12.0, "DD-PBE0": 10.2, "r²SCAN": 20.1, "PBEsol": 7.93, "PBEsol on the mesh": 8.64}, "core's_part_of_a_in_HSE06_MHz": -15.0, "axial_b_MHz": {"HSE06": 10.9, "DD-PBE0": 10.4, "r²SCAN": 10.8, "PBEsol": 8.83, "PBEsol on the mesh": 8.91}, "principal_values_in_HSE06_MHz": [33.8, 1.31, 1.0], "axis_of_b_in_HSE06": "0.82 0.48 0.31"}, {"nucleus": "¹³C", "count": 6, "place_Å": "-4.65 -0.89 -0.62", "from_the_nearest_atom_with_the_most_spin_Å": 4.77, "neighbours": "4 Si at 1.87 to 1.89 Å", "spin_on_each_atom": {"HSE06": 0.039, "DD-PBE0": 0.041, "r²SCAN": 0.042, "PBEsol": 0.045, "PBEsol on the mesh": 0.04}, "spin_in_its_sphere_in_HSE06": {"s": 0.003, "p": 0.024}, "isotropic_a_MHz": {"HSE06": 4.7, "DD-PBE0": 4.53, "r²SCAN": 5.81, "PBEsol": 4.36, "PBEsol on the mesh": 5.67}, "core's_part_of_a_in_HSE06_MHz": -1.56, "axial_b_MHz": {"HSE06": 1.54, "DD-PBE0": 1.58, "r²SCAN": 1.64, "PBEsol": 1.65, "PBEsol on the mesh": 1.42}, "principal_values_in_HSE06_MHz": [7.78, 3.21, 3.11], "axis_of_b_in_HSE06": "0.97 0.20 0.14"}, {"nucleus": "¹³C", "count": 3, "place_Å": "3.10 -1.79 -3.16", "from_the_nearest_atom_with_the_most_spin_Å": 4.77, "neighbours": "4 Si at 1.88 to 1.89 Å", "spin_on_each_atom": {"HSE06": 0.033, "DD-PBE0": 0.034, "r²SCAN": 0.035, "PBEsol": 0.038, "PBEsol on the mesh": 0.037}, "spin_in_its_sphere_in_HSE06": {"s": 0.003, "p": 0.019}, "isotropic_a_MHz": {"HSE06": 5.03, "DD-PBE0": 4.85, "r²SCAN": 5.76, "PBEsol": 4.53, "PBEsol on the mesh": 4.46}, "core's_part_of_a_in_HSE06_MHz": -1.18, "axial_b_MHz": {"HSE06": 1.24, "DD-PBE0": 1.27, "r²SCAN": 1.32, "PBEsol": 1.33, "PBEsol on the mesh": 1.34}, "principal_values_in_HSE06_MHz": [7.51, 3.84, 3.74], "axis_of_b_in_HSE06": "0.68 -0.39 -0.61"}, {"nucleus": "¹³C", "count": 3, "place_Å": "0.00 1.79 4.45", "from_the_nearest_atom_with_the_most_spin_Å": 4.8, "neighbours": "4 Si at 1.87 to 1.89 Å", "spin_on_each_atom": {"HSE06": 0.026, "DD-PBE0": 0.027, "r²SCAN": 0.028, "PBEsol": 0.029, "PBEsol on the mesh": 0.03}, "spin_in_its_sphere_in_HSE06": {"s": 0.002, "p": 0.014}, "isotropic_a_MHz": {"HSE06": 4.0, "DD-PBE0": 3.81, "r²SCAN": 4.55, "PBEsol": 3.48, "PBEsol on the mesh": 3.44}, "core's_part_of_a_in_HSE06_MHz": -0.91, "axial_b_MHz": {"HSE06": 1.0, "DD-PBE0": 1.02, "r²SCAN": 1.07, "PBEsol": 1.05, "PBEsol on the mesh": 1.08}, "principal_values_in_HSE06_MHz": [6.0, 3.02, 2.97], "axis_of_b_in_HSE06": "0.00 0.33 0.94"}, {"nucleus": "²⁹Si", "count": 6, "place_Å": "-3.11 0.00 0.02", "from_the_nearest_atom_with_the_most_spin_Å": 3.11, "neighbours": "4 C at 1.85 to 1.89 Å", "spin_on_each_atom": {"HSE06": 0.018, "DD-PBE0": 0.019, "r²SCAN": 0.016, "PBEsol": 0.023, "PBEsol on the mesh": 0.025}, "spin_in_its_sphere_in_HSE06": {"s": -0.001, "p": -0.003, "d": 0.011}, "isotropic_a_MHz": {"HSE06": 3.93, "DD-PBE0": 3.01, "r²SCAN": 3.26, "PBEsol": 0.96, "PBEsol on the mesh": -0.13}, "axial_b_MHz": {"HSE06": -0.3, "DD-PBE0": -0.33, "r²SCAN": -0.29, "PBEsol": -0.37, "PBEsol on the mesh": -0.36}, "principal_values_in_HSE06_MHz": [4.26, 4.21, 3.34], "axis_of_b_in_HSE06": "0.77 -0.53 -0.35"}, {"nucleus": "²⁹Si", "count": 3, "place_Å": "-1.55 -0.90 -2.54", "from_the_nearest_atom_with_the_most_spin_Å": 3.11, "neighbours": "4 C at 1.86 to 1.88 Å", "spin_on_each_atom": {"HSE06": 0.017, "DD-PBE0": 0.019, "r²SCAN": 0.016, "PBEsol": 0.022, "PBEsol on the mesh": 0.022}, "spin_in_its_sphere_in_HSE06": {"s": -0.001, "p": -0.003, "d": 0.01}, "isotropic_a_MHz": {"HSE06": 3.24, "DD-PBE0": 2.46, "r²SCAN": 2.74, "PBEsol": 0.83, "PBEsol on the mesh": 0.71}, "axial_b_MHz": {"HSE06": -0.26, "DD-PBE0": -0.29, "r²SCAN": -0.26, "PBEsol": -0.34, "PBEsol on the mesh": -0.31}, "principal_values_in_HSE06_MHz": [3.56, 3.43, 2.72], "axis_of_b_in_HSE06": "-0.08 -0.05 1.00"}], "agreement_between_methods": {"about": "Each is against HSE06. The overlap is 1 − Σ|s − s′|/Σ(|s| + |s′|) over all atoms, and is 1 where their spins are the same. The counts and the mean are over the shells above that have a principal value of 5 MHz or more in HSE06, and the mean is of the changes' sizes, in the principal value whose axis lies nearest to that of HSE06's largest.", "DD-PBE0": {"overlap_of_the_atoms'_spins": 0.98, "shells_with_the_same_sign_of_a": "6 of 6", "same_strongest_shell": true, "mean_change_in_the_largest_principal_value_percent": 6}, "r²SCAN": {"overlap_of_the_atoms'_spins": 0.98, "shells_with_the_same_sign_of_a": "6 of 6", "same_strongest_shell": true, "mean_change_in_the_largest_principal_value_percent": 15}, "PBEsol": {"overlap_of_the_atoms'_spins": 0.92, "shells_with_the_same_sign_of_a": "6 of 6", "same_strongest_shell": true, "mean_change_in_the_largest_principal_value_percent": 20}}, "host_crystal": {"space_group": "P6_3mc", "primitive_cell_Å": ["3.0779 0.0000 0.0000", "-1.5390 2.6655 0.0000", "0.0000 0.0000 10.0772"], "supercell_matrix": [[0, 4, 0], [2, -1, -1], [-5, -2, 0]], "nearest_image_Å": 12.3}, "run_times": ["a rough start in PBEsol or PBEsol+U, an HSE06 relaxation, and the couplings in HSE06 and then in the three other methods, and in PBEsol on a mesh, in VASP (160 atoms): 4,339 s on 16 vCPUs (AMD EPYC).", "a rough start in PBEsol or PBEsol+U and an HSE06 relaxation of the other state, in VASP (160 atoms): 2,152 s on 16 vCPUs (Intel Xeon)."]}